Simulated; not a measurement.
{"formula": "Y3Au2Zn2Si4", "space_group": "Immm", "property": "Mössbauer parameters", "of": {"nucleus": "197Au"}, "method": {"name": "r²SCAN", "program": "dft", "known_error": "Those of linear gold(I) were 11 to 38% too small, and those of square-planar gold(III) up to 1.9 mm/s off, most of all where the measured one is near zero."}, "notes": ["Spin–orbit coupling is left out, which can move the gradients at and beside Au. In our tests it moved some heavy elements' by next to nothing, and Bi's in Bi₂Se₃ by over half."], "structure": {"cell": {"a": 4.136, "b": 4.142, "c": 24.41}, "sites": [["Y", "2a", 0, 0, 0], ["Y", "4j", 0.5, 0, 0.3557], ["Au", "4i", 0, 0, 0.2516], ["Zn", "4j", 0.5, 0, 0.0939], ["Si", "4i", 0, 0, 0.4523], ["Si", "4j", 0.5, 0, 0.1889]], "relaxed_in": "r²SCAN", "starting_structure": "a calculated one from the Open Quantum Materials Database"}, "values": {"sites": {"Au": {"isomer_shift_mm_per_s": null, "quadrupole_splitting_mm_per_s": -1.05, "Vzz_1e21_V_per_m2": -9.71, "asymmetry": 0.37, "Vzz_axis": "along c"}}}, "ground_state": {"method": "r²SCAN", "program": "dft", "energy_above_hull_meV_per_atom": 70, "magnetic_order": "none"}, "notes_on_the_results": {"notes": ["The parameters are for atoms at rest. Velocities are for the γ ray of 77.3 keV. The splitting has the sign of eQVzz, for the ground level's tabulated quadrupole moment Q of +547 mb (Stone, IAEA, INDC(NDS)-0833, 2021).", "At Au the isomer shift comes out as +1.98 mm/s.", "By Löwdin's projections in the DFT code, Au's d orbitals hold 9.59 electrons, and dxy + dx²−y² − (dxz + dyz)/2 − dz² is +0.04, with z along the axis of Vzz. These counts move charge from anions to cations, so they compare only between sites with like neighbours, and to about 0.03 electron. A positive imbalance makes Vzz more positive, but uneven p orbitals, which aren't counted, often outweigh it.", "The isomer shift is against a source in Pt, from the density at the nucleus by a straight line that is fitted to the measured shifts of 12 sites. It misses those by nearly a fifth of their range, so the shift isn't given as a value."]}, "run_times": {"this_property": ["r²SCAN single point with electric field gradients (11 atoms, 945 k-points): 82 s on 4 vCPUs (Intel Xeon).", "r²SCAN single point with electric field gradients on a coarser k-mesh as a check (11 atoms, 400 k-points): 27 s on 4 vCPUs (Intel Xeon).", "r²SCAN single point (11 atoms, 400 k-points): 56 s on 4 vCPUs (Intel Xeon).", "Together these used 11 vCPU-minutes."]}}